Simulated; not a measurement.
{"formula": "C10H8N4O2", "space_group": "P2_1/c", "property": "effective masses", "method": {"name": "r²SCAN+rVV10 without spin–orbit coupling or phonons, as the bare bands' conductivity masses, averaged over each edge's carriers at 300 K", "program": "The DFT code and BoltzTraP2 26.3.1"}, "notes": ["A carrier's mass is the harmonic mean over directions.", "The distance to the next band is the least at one k-point, among the states within 0.1 eV of the edge.", "A density-of-states mass gives the effective density of states at 300 K, and can lie under the conductivity mass where a band isn't parabolic.", "Values are capped at 50 mₑ. A heavier mass is only rough, and the interpolation's noise can make it far too light.", "Coordinates of k are in the reciprocal axes of the conventional cell."], "caution": "The crystal's structure or ground state is in some doubt; see the notes after the results.", "structure": {"cell": {"a": 4.758, "b": 16.393, "c": 6.384, "beta": 107.5}, "sites": [["C", "4e", 0.0231, 0.0832, 0.4509], ["C", "4e", 0.1285, 0.5567, 0.889], ["C", "4e", 0.1463, 0.0275, 0.3455], ["C", "4e", 0.1756, 0.1963, 0.2812], ["C", "4e", 0.3817, 0.6019, 0.6569], ["H", "4e", 0.081, 0.1721, 0.1161], ["H", "4e", 0.1404, 0.2384, 0.783], ["H", "4e", 0.2568, 0.0462, 0.2272], ["H", "4e", 0.4095, 0.1813, 0.3415], ["O", "4e", 0.0248, 0.1628, 0.4262], ["N", "4e", 0.2391, 0.6158, 0.799], ["N", "4e", 0.486, 0.0993, 0.9704]], "relaxed_in": "r²SCAN+rVV10", "starting_structure": "a measured one from the Crystallography Open Database"}, "values": {"electron_mass_mₑ": 36, "electron_masses_by_direction_mₑ": {"at 4° from c": 17, "at 4° from the normal to the bc plane": 45, "along b": "over 50"}, "electron_density_of_states_mass_mₑ": 22, "effective_density_of_conduction_states_at_300_K_per_cm3": 2.6e+21, "conduction_bottom_at": "zone-boundary point k = (0, 0.5, 0.5)", "distance_to_the_next_conduction_band_eV": 0.0, "hole_mass_mₑ": 5.0, "hole_masses_by_direction_mₑ": {"at 11° from [10−1]": 2.1, "at 6° from [101]": 9.0, "along b": "over 50"}, "hole_density_of_states_mass_mₑ": 9.2, "effective_density_of_valence_states_at_300_K_per_cm3": 7e+20, "valence_top_at": "near k = (0.42, 0.08, −0.62)", "distance_to_the_next_valence_band_eV": 0.0}, "ground_state": {"method": "r²SCAN+rVV10", "program": "dft", "energy_above_hull_meV_per_atom": 374, "magnetic_order": "none"}, "notes_on_the_results": {"notes": ["Electrons, whose edge lies at the zone-boundary point k = (0, 0.5, 0.5): 16.7 mₑ at 4° from c, 44.7 at 4° from the normal to the bc plane and 560 along b, with a harmonic mean of 35.7. Their density-of-states mass, with all bands and valleys, is 22.1 mₑ. Two bands meet at the edge, to within 5 meV.", "Holes, whose edge lies at a point near k = (0.42, 0.08, −0.62): 2.07 mₑ at 11° from [10−1], 8.98 at 6° from [101] and 170 along b, with a harmonic mean of 4.99. Their density-of-states mass, with all bands and valleys, is 9.17 mₑ. At the edge's own wavevector, the next band lies 0.01 eV lower. Among the states within 0.1 eV of the edge, that vertical distance falls to zero.", "The remaining notes are on the crystal's structure and ground state.", "Its volume ends 6% smaller than in the measured structure from which it began. The calculation leaves out thermal and zero-point expansion.", "In our tests on crystals of molecules, so narrow a gap in r²SCAN+rVV10 was typically 25 to 40% narrower than HSE06's, which may itself be too narrow."], "on_the_method": {"known_error": "We have no test on crystals of molecules or on bands as narrow as its electrons' and holes', whose masses depend strongly on the functional, and whose real carriers often hop as small polarons."}}, "run_times": {"this_property": ["r²SCAN+rVV10 single point with band energies, 6 runs (48 atoms, 20 k-points): from 10 s (bands at 2 k-points) to 68 s (bands at 320 k-points) on 16 vCPUs (Intel Xeon), summing to 2.9 min.", "BoltzTraP2, band interpolation and Boltzmann transport (48 atoms, 6 bands, 226 irreducible k-points): 3 s on 4 vCPUs (AMD EPYC).", "Together these used 46 vCPU-minutes."]}}